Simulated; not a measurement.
{"formula": "NiIrSn2", "space_group": "P-3m1", "property": "orbital make-up of the electronic states", "method": {"name": "r²SCAN, with Löwdin's projections of the states", "program": "our DFT code", "known_error": "In our tests on 61 crystals, our DFT code and VASP agreed within 0.05 eV on a centre and 1 point on a share nine times in ten, but another choice of orbitals often changes a share by 10 to 60% of itself, and typically moves a centre by 0.1 eV, or by 0.3 for an early metal's d and 0.7 for a metal's p."}, "notes": ["Our DFT code projects the states on free atoms' orbitals, made orthogonal by Löwdin's method, and our own script averages over energy, so counts and shares are approximate.", "A shell's centre is the mean energy of the middle 80% of its filled states, over all its element's atoms, and its marks are the means around their 10% and 90% points. Its count includes its share of the bonds, so a formally empty shell has one too.", "Energies are from the Fermi level, and states are counted down to −12 eV, or −17 for Sn 5s and Sn 5p. A shell may have gaps between its marks, so its centre is a mean and needn't be a level. Weight in a distant band can pull a mark far out, and the centre too.", "Densities of states are of both spins, and are converged to about 5%, except beside narrow peaks and in dips. Those at the Fermi level are averaged over about 0.1 eV, so beside a steep edge they take in its tail.", "The rest of the states lies in shells that aren't named, such as most elements' outer s, or in no orbital, as between the atoms. Most metals' empty p shells aren't projected on, so their neighbours' counts and shares take in part of that weight.", "These states are calculated without spin–orbit coupling, which would split Ir 5d and Sn 5p."], "caution": "The crystal's structure or ground state is in some doubt; see the notes after the results.", "structure": {"cell": {"a": 3.993, "c": 5.304}, "sites": [["Ni", "1a", 0, 0, 0], ["Ir", "1b", 0, 0, 0.5], ["Sn", "2d", "1/3", "2/3", 0.2414]], "relaxed_in": "r²SCAN", "starting_structure": "a calculated one, made by putting other elements into a structure from the Materials Project or the Crystallography Open Database and relaxing it with the learned potential PET-OMat"}, "values": {"filled_shells": {"Ni 3d": {"electrons_per_atom": 8.9, "centre_eV": -1.91, "lower_mark_eV": -3.4, "upper_mark_eV": -0.9}, "Ir 5d": {"electrons_per_atom": 8.2, "centre_eV": -2.67, "lower_mark_eV": -4.9, "upper_mark_eV": -1.0}, "Sn 5s": {"electrons_per_atom": 1.5, "centre_eV": -7.63, "lower_mark_eV": -9.9, "upper_mark_eV": -3.0}, "Sn 5p": {"electrons_per_atom": 2.6, "centre_eV": -3.54, "lower_mark_eV": -7.2, "upper_mark_eV": -1.0}}, "states_at_the_fermi_level_per_eV_per_atom": 0.43, "mean_states_per_eV_per_atom_in_ranges_from_the_fermi_level": {"−1.5 to 0 eV": 0.86, "−0.3 to 0 eV": 0.45, "0 to 0.3 eV": 0.43, "0 to 1.5 eV": 0.39}, "shares_at_the_fermi_level_percent": {"Sn 5p": 37, "Ir 5d": 26, "Ni 3d": 24, "Sn 5s": 6, "the rest": 7}, "states_at_the_fermi_level_per_eV_per_atom_of_its_element": {"Ni 3d": 0.41, "Ir 5d": 0.44, "Sn 5s": 0.053, "Sn 5p": 0.31}}, "ground_state": {"method": "r²SCAN", "program": "our DFT code", "energy_above_hull_meV_per_atom": 15, "magnetic_order": "none"}, "notes_on_the_results": {"notes": ["Within 1.5 eV of the Fermi level the density of states, per eV and atom and averaged over about 0.1 eV, is highest (1.70) at −1.00 eV. It stays above half of that from −2.83 to −0.83 eV, which reaches beyond those 1.5 eV. Within 1.5 eV of the Fermi level it is lowest (0.33) at the upper end of that range.", "The remaining notes are on the crystal's structure and ground state.", "The crystal lies 15 meV per atom above another structure of this formula, one built by analogy with a form of NiIrGe₂, in space group Pnnm."]}, "run_times": {"this_property": ["Our DFT code, r²SCAN single point with density of states (4 atoms, 700 k-points, 4,693-point k-mesh for the density of states): 33 s on 4 vCPUs (AMD EPYC)."]}}